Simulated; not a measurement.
{"formula": "Ge2O3(SO4)", "space_group": "Pmn2_1", "property": "band gap", "method": {"name": "HSE06, without phonons or spin–orbit coupling, but for the values that name the coupling", "program": "dft"}, "notes": ["Coordinates of k are in the reciprocal axes of the conventional cell."], "caution": "The crystal's structure or ground state is in some doubt; see the notes after the results.", "values": {"band_gap_eV": 5.44, "gap_type": "indirect", "valence_top_at": "zone-boundary point k = (0, 0.5, 0)", "conduction_bottom_at": "Γ", "least_direct_gap_eV": 5.5, "least_direct_gap_at": "Γ", "band_gap_with_spin_orbit_eV": 5.44}, "structure": {"cell": {"a": 9.818, "b": 5.628, "c": 5.082}, "sites": [["Ge", "4b", 0.1564, 0.0608, 0], ["S", "2a", 0, 0.3915, 0.3102], ["O", "2a", 0, 0.193, 0.4874], ["O", "2a", 0, 0.6265, 0.4088], ["O", "2a", 0, 0.9258, 0.9419], ["O", "4b", 0.1246, 0.36, 0.1179], ["O", "4b", 0.2436, 0.8901, 0.2272]], "relaxed_in": "r²SCAN+rVV10", "starting_structure": "a calculated one from the Open Quantum Materials Database"}, "ground_state": {"method": "r²SCAN+rVV10", "program": "dft", "energy_above_hull_meV_per_atom": 106, "band_gap_eV": 4.15, "magnetic_order": "none"}, "notes_on_the_results": {"notes": ["Spin–orbit coupling doesn't change the gap in r²SCAN on this structure, and so is taken not to change HSE06's.", "The remaining notes are on the crystal's structure and ground state.", "The crystal's relaxation moved far from the starting structure."], "on_the_method": {"known_error": "In our tests on crystals other than halides to which it gave 4 to 6 eV, HSE06 missed 14 measured band gaps by 0.4 eV on average, nearly always too narrow, and 28 edges of absorption by as much, either way."}}, "run_times": {"this_property": ["HSE06 single point with band energies (20 atoms, 18 k-points, bands at 6 k-points): 24 s on 16 vCPUs (AMD EPYC).", "r²SCAN single point, 2 runs (20 atoms): 13 s (36 k-points) and 24 s (144 k-points) on 4 vCPUs (AMD EPYC).", "r²SCAN single point with band energies (20 atoms, 36 k-points, bands at 72 k-points): 14 s on 16 vCPUs (AMD EPYC).", "r²SCAN single point with band energies (20 atoms, 36 k-points, bands at 15 k-points): 15 s on 4 vCPUs (AMD EPYC).", "r²SCAN+SOC single point with band energies (20 atoms, 36 k-points, with a search for the band edges over many further k-points): 79 s on 16 vCPUs (AMD EPYC).", "Together these used 35 vCPU-minutes.", "Of these, the runs added for a study of the band edges with spin–orbit coupling (methods run: r²SCAN, r²SCAN+SOC) used 28 vCPU-minutes.", "A calculation may also rest on runs that weren't added for it."]}}